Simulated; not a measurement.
{"formula": "SrAg2SnSi", "space_group": "I4mm", "property": "electric field gradients and quadrupole couplings", "method": {"name": "r²SCAN", "program": "dft", "known_error": "In our tests on 74 crystals, 83 quadrupole couplings of various elements lay typically 10% from the measured ones, and within 25% four times in five, though small ones can be far off."}, "notes": ["The gradients are for atoms at rest. Vzz is the tensor's principal value of largest size. A coupling is the size of eQVzz/h, for the isotope's tabulated quadrupole moment Q (Stone, IAEA, INDC(NDS)-0833, 2021).", "Spin–orbit coupling is left out, which can move the gradients at and beside Sn. In our tests it moved some heavy elements' by next to nothing, and Bi's in Bi₂Se₃ by over half."], "caution": "Some of these results are doubtful; see the notes after them.", "structure": {"cell": {"a": 4.526, "c": 11.129}, "sites": [["Sr", "2a", 0, 0, 0], ["Ag", "4b", 0, 0.5, 0.2322], ["Sn", "2a", 0, 0, 0.3827], ["Si", "2a", 0, 0, 0.6165]], "relaxed_in": "r²SCAN", "starting_structure": "a calculated one from the Open Quantum Materials Database"}, "values": {"sites": {"Sr": {"Vzz_1e21_V_per_m2": 1.58, "asymmetry": 0.0, "Vzz_axis": "along c", "isotope": "87Sr", "quadrupole_coupling_size_MHz": 11.7, "highest_NQR_line_MHz": 1.95}, "Ag": {"Vzz_1e21_V_per_m2": 3.13, "asymmetry": 0.49}, "Sn": {"Vzz_1e21_V_per_m2": 1.27, "asymmetry": 0.0}, "Si": {"Vzz_1e21_V_per_m2": 1.94, "asymmetry": 0.0}}}, "ground_state": {"method": "r²SCAN", "program": "dft", "energy_above_hull_meV_per_atom": 26, "magnetic_order": "none"}, "notes_on_the_results": {"notes": ["At Ag, Sn and Si, a coarser mesh of k-points may change the gradient by up to a quarter, or by 0.04 × 10²¹ V/m² where it is small."]}, "run_times": {"this_property": ["r²SCAN single point with electric field gradients (5 atoms, 3,888 k-points): 13 s on 16 vCPUs (AMD EPYC).", "r²SCAN single point with electric field gradients (5 atoms, 1,600 k-points): 21 s on 4 vCPUs (AMD EPYC).", "Together these used 4.9 vCPU-minutes."]}}